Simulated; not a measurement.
{"formula": "CaMnO3", "space_group": "P6_322", "property": "effective masses", "method": {"name": "r²SCAN+U without spin–orbit coupling or phonons, as the bare bands' conductivity masses, averaged over each edge's carriers at 300 K", "program": "The DFT code and BoltzTraP2 26.3.1"}, "notes": ["A carrier's mass is the harmonic mean over directions.", "The distance to the next band is the least at one k-point, among the states within 0.1 eV of the edge.", "The moments are held in their order, which a real crystal may have lost at 300 K. Another order, even of nearly the same energy, can halve or double a heavy mass.", "These masses can depend strongly on the U, and with the same U two codes differed by a quarter in one of our tests. Real carriers in such a crystal may hop as small polarons, which are left out.", "Coordinates of k are in the reciprocal axes of the conventional cell.", "The remaining notes are on the crystal's structure and ground state.", "In our tests on oxides, the gap in r²SCAN with a U missed measured ones by 0.5 eV on average, and was about as often too wide as too narrow.", "r²SCAN+U can choose the wrong magnetic order, or give one to a crystal that really has none."], "caution": "Some of these results are doubtful; see the notes after them.", "values": {"electron_mass_mₑ": 6.3, "electron_masses_by_direction_mₑ": {"in the ab plane": 14, "along c": 3.0}, "electron_density_of_states_mass_mₑ": 14, "effective_density_of_conduction_states_at_300_K_per_cm3": 1.3e+21, "conduction_bottom_at": "near k = (0.34, 0.31, 0.14)", "distance_to_the_next_conduction_band_of_its_spin_eV": 0.01, "hole_mass_mₑ": 5.1, "hole_masses_by_direction_mₑ": {"in the ab plane": 21, "along c": 2.0}, "hole_density_of_states_mass_mₑ": 6.4, "effective_density_of_valence_states_at_300_K_per_cm3": 4e+20, "valence_top_at": "Γ", "distance_to_the_next_valence_band_of_its_spin_eV": 0.34}, "structure": {"cell": {"a": 5.448, "c": 4.911}, "sites": [["Ca", "2c", "1/3", "2/3", 0.25], ["Mn", "2b", 0, 0, 0.25], ["O", "6g", 0.7329, 0, 0]], "relaxed_in": "r²SCAN+U (U = 1.7 eV on Mn)", "starting_structure": "a calculated one from the Alexandria database"}, "ground_state": {"method": "r²SCAN+U", "program": "dft", "energy_above_hull_meV_per_atom": 25, "magnetic_order": "antiferromagnetic"}, "notes_on_the_results": {"notes": ["HSE06 puts the conduction bottom at M, so the electrons' masses may differ from these.", "The remaining notes are on the crystal's structure and ground state.", "Another structure of this formula, one from the Materials Project in space group Pnma, lies 12 meV per atom below the crystal."], "on_the_method": {"known_error": "We have no test on magnets or on bands as narrow as its electrons' and holes', whose masses depend strongly on the functional and the U, and whose real carriers often hop as small polarons."}}, "run_times": {"this_property": ["r²SCAN+U single point with band energies, 4 runs (10 atoms, 392 k-points, spin-polarised): from 15 s (bands at 70 k-points) to 26 s (bands at 320 k-points) on 16 vCPUs (AMD EPYC), summing to 81 s.", "r²SCAN+U single point with band energies, 2 runs (10 atoms, 392 k-points, spin-polarised): 23 s (bands at 1 k-point) and 26 s (bands at 20 k-points) on 4 vCPUs (AMD EPYC).", "BoltzTraP2, band interpolation and Boltzmann transport (10 atoms, 12 bands, 330 irreducible k-points): 12 s on 4 vCPUs (Intel Xeon).", "Together these used 26 vCPU-minutes."]}}